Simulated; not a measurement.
{"subject": "Diffusion of one Rh adatom at an A step (with a square microfacet) of Ag(111)", "series": ["Adatoms at an A step (with a square microfacet) of Ag(111), in which the adatom changes", "Rh adatoms at an A step (with a square microfacet) of metals' close-packed faces, in which the substrate's metal changes"], "substrate": "The cell has Ag₈₀ and one adatom, in 11.53 × 11.89 Å at 90°, and is 24.9 Å high. It was cut from the fcc crystal (a = 4.077 Å in r²SCAN+rVV10), with close-packed rows along x, and its lowest 40 atoms are held. The slab is the vicinal (3 2 2) face, whose straight steps have no kinks and lie only four or five rows apart. The clean slab was relaxed in each semilocal method, also from one random shake, which found nothing lower by over 0.02 eV. No other reconstruction was tried, whatever the real face does.", "method": {"r²SCAN+rVV10": "Plane-wave PAW in the DFT code, with a cutoff of 450 eV (the middle of a smooth one), 3 × 3 k-points centred on Γ, Gaussian smearing of 0.15 eV extrapolated to zero, and a dipole correction. Spin is collinear, with a free moment. Each site and saddle is converged to 0.03 eV/Å on DFT's own forces, and each saddle's DFT curvature along its path is negative or nearly zero, unless a doubt says otherwise. Forces had an SCF tolerance of 1e-6 eV an atom, which is looser than the default. Each energy had the default, and the program's search for lower electronic states.", "PBEsol": "Converged in the same way at its own lattice constant (-0.6%), with a cutoff of 420 eV. Its points began at r²SCAN+rVV10's, and it had no search of its own for other sites or paths.", "RPBE": "Converged in the same way at its own lattice constant (+3.3%), with a cutoff of 420 eV. Its points began at r²SCAN+rVV10's, and it had no search of its own for other sites or paths.", "search": "The learned potential PET-MAD-S v1.6.0 and then PET-OMat-S v1.0.0, corrected to this case's 39 r²SCAN+rVV10 points, proposed the structures. From 19 unlike places it found 8 sites and traced 6 paths between sites, and 3 exchanges with one surface atom, of which DFT followed the lowest if it came within about 0.6 eV of the hops. Every energy here is DFT's, but which sites a saddle joins, and the stability of each point in other directions, rest on that corrected potential.", "left_out": "The energies have no zero-point or thermal part, and no spin–orbit coupling. The cell is neutral, and the surface has no defects but those named."}, "known_errors": ["Against 5 measured barriers along steps, r²SCAN+rVV10's median error is 35% (0.27 eV), and against 10 measured Ehrlich–Schwoebel barriers it is 0.15 eV (120% of their mean size), with 0.68 eV the worst. PBEsol's are 39% and 136%, and RPBE's 30% and 98%. Always guessing the median measured value would err by 18% and 0.05 eV (44%), so both miss our marks. It was noticed afterwards that one measured descent probably counts from a trap at the step's brink. Counted so, r²SCAN+rVV10's median error falls to 0.10 eV (85%), which still misses. Real steps have kinks, at which descent can be easier. On flat faces, mostly of metals, r²SCAN+rVV10's barriers have a median error of 26% against 87 measurements, which misses our mark of 20%.", "Against 26 measured adsorption energies of metal atoms, nearly all on metals, r²SCAN+rVV10's median error is 26% (0.53 eV; always guessing the measured median gives 15%), and it binds too strongly in 21. That misses our mark of 10%.", "A harder search from other starts, begun on another potential, was made for 7 random cases of this sort (1 slower one had not ended, and may do worse). It changed none of 27 barriers by over 0.03 eV, and 1 more had a value in only one of the searches. Rearranged structures are only met by chance, and it met one over 0.1 eV below the usual search's lowest in none of those cases.", "In 4 random cases at steps, one more layer with a finer k-mesh and more vacuum changed barriers by a mean of 0.02 eV (4% of their mean size) and at most 0.05 eV, and adsorption energies by a mean of 0.01 eV (1% or less of their mean size) and at most 0.01 eV. It changed one case's Ehrlich–Schwoebel barriers by more, from +0.09 to -0.06 eV by a hop, and from -0.07 to -0.16 by exchange. Wider terraces weren't tried. "], "meanings": "An adsorption energy is from the clean slab and the free atom, and is negative where the atom binds. The terrace's hop runs along the step, between the first and second rows behind the edge's own. A barrier for descending counts from the lowest site at the brink, or from the terrace's if the brink has none. An Ehrlich–Schwoebel barrier is the descent's saddle less that of the terrace's hop. In an exchange the adatom takes the place of an atom of the edge, and pushes it out to the step's foot. Exchange on the terrace and along the foot isn't covered, though on some (100) faces it is the terrace's easier move.", "doubts": ["Some of these results are doubtful; see the notes after them."], "energies_eV": {"barrier for hopping on the terrace": {"r²SCAN+rVV10": 0.084, "PBEsol": 0.101, "RPBE": 0.098}, "barrier for hopping along the step's foot": {"r²SCAN+rVV10": 0.508, "PBEsol": 0.612, "RPBE": 0.513}, "barrier for descending by a hop": {"r²SCAN+rVV10": 0.723, "PBEsol": 0.977, "RPBE": 0.699}, "Ehrlich–Schwoebel barrier, by a hop": {"r²SCAN+rVV10": 0.625, "PBEsol": 0.801, "RPBE": 0.532}, "barrier for descending by exchange": {"r²SCAN+rVV10": 0.111, "PBEsol": 0.098, "RPBE": 0.08}, "Ehrlich–Schwoebel barrier, by exchange": {"r²SCAN+rVV10": 0.014, "PBEsol": -0.078, "RPBE": -0.087}, "energy at the step's foot, from the terrace": {"r²SCAN+rVV10": -0.995, "PBEsol": -1.103, "RPBE": -0.818}, "adsorption energy at the step's foot": {"r²SCAN+rVV10": -3.824, "PBEsol": -4.613, "RPBE": -3.17}, "adsorption energy in the rearranged structure": {"r²SCAN+rVV10": -4.362}}, "agreement_between_methods": ["The barrier for hopping along the step's foot spans 0.104 eV among these 3 methods, or 19% of their mean size.", "The adsorption energy at the step's foot spans 1.443 eV among these 3 methods, or 37% of their mean size.", "Of descent by a hop and descent by exchange, descent by exchange is lower in r²SCAN+rVV10, PBEsol and RPBE."], "rates_per_second": {"about": "At 25, 100, 250 and 400 °C, for crossing one copy of that saddle from the site that its barrier counts from, by transition-state theory with no tunnelling or recrossing. Every method takes r²SCAN+rVV10's prefactors, which treat the adatom alone, on a held slab, as a quantum harmonic oscillator. The prefactors haven't been checked against measurements, and an error of 0.1 eV in a barrier changes a rate 49-fold at 25 °C and 5.6-fold at 400 °C.", "hopping on the terrace": {"prefactor": "1.3e12, 1.3e12, 1.3e12, 1.3e12 (from vibrations of 1.2, 3.2 and 4.4 THz at the site, and 2.9 and 4.3 THz across the saddle)", "note": "The barrier is under 3 kT from 100 °C in r²SCAN+rVV10, and from 250 °C in PBEsol and RPBE. The motion is then no longer by separate hops, and the rate is only a scale.", "r²SCAN+rVV10": "5.1e10, 9.8e10, 2.1e11, 3.1e11", "PBEsol": "2.6e10, 5.8e10, 1.4e11, 2.3e11", "RPBE": "2.9e10, 6.3e10, 1.5e11, 2.5e11", "fastest_over_slowest": "1.9, 1.7, 1.5, 1.3"}, "hopping along the step's foot": {"prefactor": "4.1e12, 4.0e12, 4.0e12, 4.0e12 (from vibrations of 3.5, 3.8 and 4.3 THz at the site, and 3.2 and 4.4 THz across the saddle)", "r²SCAN+rVV10": "1.0e4, 5.5e5, 5.1e7, 6.3e8", "PBEsol": "1.8e2, 2.2e4, 5.1e6, 1.0e8", "RPBE": "8.6e3, 4.7e5, 4.6e7, 5.8e8", "fastest_over_slowest": "57, 25, 10, 6"}, "descending by a hop": {"prefactor": "2.0e12, 2.0e12, 2.0e12, 2.0e12 (from vibrations of 1.7, 3.5 and 4.2 THz at the site, and 3.1 and 4.0 THz across the saddle)", "r²SCAN+rVV10": "1.2e0, 3.4e2, 2.1e5, 7.6e6", "PBEsol": "6.0e-5, 1.3e-1, 7.6e2, 9.5e4", "RPBE": "3.0e0, 7.1e2, 3.6e5, 1.1e7", "fastest_over_slowest": "5.0e4, 5.7e3, 4.8e2, 1.2e2"}, "descending by exchange": {"prefactor": "1.3e12, 1.3e12, 1.3e12, 1.3e12 (assumed to be that for hopping on the terrace, so these rates may be tenfold off or more)", "note": "The barrier is under 3 kT from 100 °C in RPBE, and from 250 °C in r²SCAN+rVV10 and PBEsol. The motion is then no longer by separate hops, and the rate is only a scale.", "r²SCAN+rVV10": "1.8e10, 4.2e10, 1.1e11, 2.0e11", "PBEsol": "2.9e10, 6.3e10, 1.5e11, 2.5e11", "RPBE": "5.9e10, 1.1e11, 2.3e11, 3.3e11", "fastest_over_slowest": "3.3, 2.6, 2, 1.7"}}, "sites_and_saddles_in_r²SCAN+rVV10": {"terrace site": {"nearest_neighbours_A": "2 Ag at 2.59, 1 Ag at 2.88, 1 Ag at 2.95", "distance_beyond_the_edge's_row_A": -4.87, "height_over_the_edge's_row_A": 2.01, "most_displaced_atom_of_the_slab": "Ag, by 0.22 Å", "adatom's_Bader_charge_e": -0.06, "adatom's_Hirshfeld_moment_muB": 1.27, "cell's_moment_muB": 1.18, "change_in_the_work_function_eV": -0.11, "atoms_around_the_adatom_A": "Rh 0.00 0.00 0.00; Ag 1.59 -0.35 -2.01; Ag -1.59 -0.36 -2.01; Ag 0.00 -2.60 -1.25; Ag 0.00 2.01 -2.17; Ag 2.90 -2.75 -1.38; Ag -2.90 -2.75 -1.38"}, "saddle on the terrace": {"energy_over_the_terrace_site_eV": 0.084, "nearest_neighbours_A": "2 Ag at 2.60, 1 Ag at 2.73", "distance_beyond_the_edge's_row_A": -3.43, "height_over_the_edge's_row_A": 2.04, "most_displaced_atom_of_the_slab": "Ag, by 0.16 Å", "adatom's_Bader_charge_e": -0.06, "adatom's_Hirshfeld_moment_muB": 1.29, "cell's_moment_muB": 1.18, "change_in_the_work_function_eV": -0.13, "adatom's_rough_share_of_the_motion_along_the_path": 0.71, "atoms_around_the_adatom_A": "Rh 0.00 0.00 0.00; Ag 1.20 -1.47 -1.78; Ag -0.38 1.13 -2.31; Ag -1.75 -1.31 -1.63; Ag 2.48 1.03 -2.11; Ag -0.33 -3.76 -1.30; Ag -3.23 1.07 -2.19"}, "site at the brink": {"energy_over_the_terrace_site_eV": -0.014, "nearest_neighbours_A": "1 Ag at 2.58, 1 Ag at 2.59, 1 Ag at 2.79, 1 Ag at 2.94", "distance_beyond_the_edge's_row_A": -1.17, "height_over_the_edge's_row_A": 1.87, "most_displaced_atom_of_the_slab": "Ag, by 0.39 Å", "adatom's_Bader_charge_e": -0.09, "adatom's_Hirshfeld_moment_muB": 1.19, "cell's_moment_muB": 1.03, "change_in_the_work_function_eV": -0.08, "atoms_around_the_adatom_A": "Rh 0.00 0.00 0.00; Ag -0.98 1.05 -2.14; Ag 0.69 -1.88 -1.64; Ag 1.90 0.82 -1.88; Ag -2.16 -1.37 -1.46; Ag 3.48 -1.53 -1.58; Ag 0.55 3.32 -2.48"}, "saddle of the descent by a hop": {"energy_over_the_terrace_site_eV": 0.709, "nearest_neighbours_A": "2 Ag at 2.56", "distance_beyond_the_edge's_row_A": 1.08, "height_over_the_edge's_row_A": 1.73, "most_displaced_atom_of_the_slab": "Ag, by 0.10 Å", "adatom's_Bader_charge_e": -0.03, "adatom's_Hirshfeld_moment_muB": 1.43, "cell's_moment_muB": 1.36, "change_in_the_work_function_eV": -0.07, "adatom's_rough_share_of_the_motion_along_the_path": 0.94, "atoms_around_the_adatom_A": "Rh 0.00 0.00 0.00; Ag -1.54 0.71 -1.92; Ag 1.54 0.71 -1.92; Ag 0.00 3.08 -2.26; Ag -1.44 -1.50 -3.70; Ag 1.44 -1.50 -3.70"}, "saddle of the descent by exchange": {"energy_over_the_terrace_site_eV": 0.098, "nearest_neighbours_A": "1 Ag at 2.56, 1 Ag at 2.59, 1 Ag at 2.70, 1 Ag at 2.79", "distance_beyond_the_edge's_row_A": -0.82, "height_over_the_edge's_row_A": 1.46, "most_displaced_atom_of_the_slab": "Ag, by 1.14 Å, with its neighbours 1 Rh at 2.56, 1 Ag at 2.59, 1 Ag at 2.71, 1 Ag at 2.87 Å", "adatom's_Bader_charge_e": -0.14, "adatom's_Hirshfeld_moment_muB": 0.92, "cell's_moment_muB": 0.78, "change_in_the_work_function_eV": 0.0, "adatom's_rough_share_of_the_motion_along_the_path": 0.35, "atoms_around_the_adatom_A": "Rh 0.00 0.00 0.00; Ag 0.84 -2.11 -1.18; Ag -1.17 1.48 -1.76; Ag 1.72 1.29 -1.62; Ag -2.33 -1.00 -1.16; Ag 3.32 -1.02 -1.18; Ag -1.05 -0.86 -3.59; Ag 1.76 -0.87 -3.59"}, "site at the step's foot": {"energy_over_the_terrace_site_eV": -0.995, "nearest_neighbours_A": "2 Ag at 2.63, 2 Ag at 2.69, 1 Ag at 2.75", "distance_beyond_the_edge's_row_A": 2.31, "height_over_the_edge's_row_A": -0.21, "most_displaced_atom_of_the_slab": "Ag, by 0.13 Å", "adatom's_Bader_charge_e": -0.2, "adatom's_Hirshfeld_moment_muB": 0.0, "change_in_the_work_function_eV": 0.05, "atoms_around_the_adatom_A": "Rh 0.00 0.00 0.00; Ag 1.52 0.10 -2.14; Ag -1.52 0.10 -2.14; Ag 1.47 2.25 -0.21; Ag -1.47 2.25 -0.21; Ag 0.00 -2.29 -1.53; Ag 0.00 2.53 -2.62; Ag 2.88 -2.33 -1.58; Ag -2.88 -2.33 -1.58"}, "saddle along the step's foot": {"energy_over_the_terrace_site_eV": -0.487, "nearest_neighbours_A": "1 Ag at 2.56, 1 Ag at 2.75, 2 Ag at 2.76", "distance_beyond_the_edge's_row_A": 2.93, "height_over_the_edge's_row_A": -0.22, "most_displaced_atom_of_the_slab": "Ag, by 0.30 Å", "adatom's_Bader_charge_e": -0.09, "adatom's_Hirshfeld_moment_muB": 1.13, "cell's_moment_muB": 1.07, "change_in_the_work_function_eV": -0.03, "adatom's_rough_share_of_the_motion_along_the_path": 0.76, "atoms_around_the_adatom_A": "Rh 0.00 0.00 0.00; Ag 0.00 0.75 -2.45; Ag 0.00 2.73 -0.35; Ag 1.43 -1.72 -1.62; Ag -1.43 -1.72 -1.62; Ag 2.85 0.68 -2.10; Ag -2.86 0.68 -2.10; Ag 2.86 2.86 -0.32; Ag -2.87 2.86 -0.32"}, "rearranged structure": {"energy_over_the_terrace_site_eV": -1.534, "nearest_neighbours_A": "1 Ag at 2.69, 1 Ag at 2.72, 1 Ag at 2.74, 1 Ag at 2.76, 1 Ag at 2.78, 1 Ag at 2.80, 1 Ag at 2.83, 1 Ag at 2.84", "distance_beyond_the_edge's_row_A": -0.05, "height_over_the_edge's_row_A": -0.14, "most_displaced_atom_of_the_slab": "Ag, by 2.71 Å, with its neighbours 1 Ag at 2.71, 1 Rh at 2.74, 1 Ag at 2.77, 1 Ag at 2.80, 1 Ag at 2.88 Å", "adatom's_Bader_charge_e": -0.24, "adatom's_Hirshfeld_moment_muB": 0.0, "change_in_the_work_function_eV": 0.02, "atoms_around_the_adatom_A": "Rh 0.00 0.00 0.00; Ag 1.43 0.23 -2.26; Ag -1.47 0.24 -2.27; Ag 1.30 -2.35 0.58; Ag 1.41 2.36 -0.24; Ag -1.44 2.36 -0.23; Ag -0.10 -2.20 -1.73; Ag -2.82 -0.05 0.15; Ag 2.83 -0.03 0.20; Ag -0.02 2.70 -2.70; Ag 2.89 -2.23 -1.68; Ag -2.94 -2.24 -1.65"}}, "clean_surface": {"work_function_eV": {"r²SCAN+rVV10": 4.37, "PBEsol": 4.47, "RPBE": 4.13}}, "free_atom": {"moment_muB": {"r²SCAN+rVV10": 3.0, "PBEsol": 3.0, "RPBE": 3.0}}, "notes_on_the_results": {"doubts": ["The search met a structure in which the atom has gone beneath the surface, or displaced or reacted with its atoms, and which is 0.54 eV lower in r²SCAN+rVV10. So any barriers are those of a metastable adatom. In r²SCAN+rVV10 that structure is the exchange's end."]}, "run_times": ["r²SCAN+rVV10 relaxation of a bulk metal in the DFT code (1 atoms): 8 s on 8 vCPUs (AMD EPYC).", "r²SCAN+rVV10 relaxation of a clean slab (80 atoms): 582 s on 16 vCPUs (AMD EPYC).", "search for sites and paths on the learned potential PET-MAD-S v1.6.0 (81 atoms): 295 s on 8 vCPUs (AMD EPYC).", "r²SCAN+rVV10 single points that steer the search in the DFT code, 10 runs (81 atoms): 17 to 47 s each on one H100.", "search for sites and paths on the learned potential PET-OMat-S v1.0.0, corrected to the DFT points so far, 5 runs (81 atoms): 125 to 292 s each on 8 vCPUs (AMD EPYC, Intel Xeon).", "r²SCAN+rVV10 points that settle a minimum, and its search for lower states, in the DFT code, 7 runs (81 atoms): 50 to 119 s each on one H100.", "r²SCAN+rVV10 points that settle a saddle, and its search for lower states, in the DFT code, 5 runs (81 atoms): 65 to 116 s each on one H100.", "r²SCAN+rVV10 single point of a clean slab, with the search for lower states, in the DFT code (80 atoms): 479 s on 16 vCPUs (AMD EPYC).", "r²SCAN+rVV10 states of a free atom in the DFT code (1 atoms): 35 s on 8 vCPUs (AMD EPYC).", "r²SCAN+rVV10 single points for the adatom's vibrations in the DFT code, 6 runs (81 atoms): 26 to 116 s each on one H100.", "PBEsol relaxation of a bulk metal in the DFT code (1 atoms): 8 s on 8 vCPUs (AMD EPYC).", "PBEsol relaxation of a clean slab, 2 runs (80 atoms): 45 to 281 s each on 16 vCPUs (AMD EPYC).", "PBEsol single point of a clean slab, with the search for lower states, in the DFT code (80 atoms): 314 s on 16 vCPUs (AMD EPYC).", "PBEsol states of a free atom in the DFT code (1 atoms): 15 s on 8 vCPUs (AMD EPYC).", "PBEsol points that settle a minimum, and its search for lower states, in the DFT code, 3 runs (81 atoms): 33 to 68 s each on one H100.", "PBEsol points that settle a saddle, and its search for lower states, in the DFT code, 5 runs (81 atoms): 41 to 93 s each on one H100.", "RPBE relaxation of a bulk metal in the DFT code (1 atoms): 8 s on 8 vCPUs (AMD EPYC).", "RPBE relaxation of a clean slab, 2 runs (80 atoms): 29 to 292 s each on 16 vCPUs (AMD EPYC).", "RPBE single point of a clean slab, with the search for lower states, in the DFT code (80 atoms): 360 s on 16 vCPUs (AMD EPYC).", "RPBE states of a free atom in the DFT code (1 atoms): 13 s on 8 vCPUs (AMD EPYC).", "RPBE points that settle a minimum, and its search for lower states, in the DFT code, 3 runs (81 atoms): 41 to 47 s each on one H100.", "RPBE points that settle a saddle, and its search for lower states, in the DFT code, 5 runs (81 atoms): 47 to 74 s each on one H100."]}